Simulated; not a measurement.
{"formula": "Ca2AlRuO6", "space_group": "P4/mmm", "property": "orbital make-up of the electronic states", "method": {"name": "r²SCAN, with Löwdin's projections of the states", "program": "our DFT code", "known_error": "In our tests on 61 crystals, our DFT code and VASP agreed within 0.05 eV on a centre and 1 point on a share nine times in ten, but another choice of orbitals often changes a share by 10 to 60% of itself, and typically moves a centre by 0.1 eV, or by 0.3 for an early metal's d and 0.7 for a metal's p."}, "notes": ["Our DFT code projects the states on free atoms' orbitals, made orthogonal by Löwdin's method, and our own script averages over energy, so counts and shares are approximate.", "A shell's centre is the mean energy of the middle 80% of its filled states, over all its element's atoms, and its marks are the means around their 10% and 90% points. Its count includes its share of the bonds, so a formally empty shell has one too.", "What a shell has below the lowest energy that is counted, as in the 2s bands of N, O and F, is left out, so its count can be short.", "Energies are from the valence-band top, and states are counted down to −12 eV. A shell may have gaps between its marks, so its centre is a mean and needn't be a level. Weight in a distant band can pull a mark far out, and the centre too.", "The shares of the highest filled and the lowest empty state are means over any states that are degenerate with them. Those within 0.3 eV can differ, since a flatter band nearby can outweigh that state.", "The rest of the states lies in shells that aren't named, such as most elements' outer s, or in no orbital, as between the atoms. Most metals' empty p shells aren't projected on, so their neighbours' counts and shares take in part of that weight.", "The empty d shell of Ca is projected on for the shares, and not for the counts.", "The d shell of Ca is wide enough to take in part of the neighbours' states, so its weight in the filled states can be too high.", "The remaining notes are on the crystal's structure and ground state.", "r²SCAN can choose the wrong magnetic order, or give one to a crystal that really has none."], "caution": "The crystal's structure or ground state is in some doubt; see the notes after the results.", "values": {"filled_shells": {"Al 3p": {"electrons_per_atom": 0.7, "centre_eV": -4.5, "lower_mark_eV": -6.6, "upper_mark_eV": -2.0}, "Ru 4d": {"electrons_per_atom": 5.6, "centre_eV": -4.73, "lower_mark_eV": -7.2, "upper_mark_eV": -0.3}, "O 2p": {"electrons_per_atom": 5.1, "centre_eV": -3.1, "lower_mark_eV": -6.3, "upper_mark_eV": -0.7}}, "shares_within_0.3_eV_of_the_valence_band_top_percent": {"O 2p": 66, "Ru 4d": 29, "Ca 3d": 3, "the rest": 2}, "shares_within_0.3_eV_of_the_conduction_band_bottom_percent": {"Ru 4d": 58, "O 2p": 35, "Ca 3d": 3, "Al 3p": 1, "the rest": 3}, "shares_of_the_highest_filled_state_percent": {"O 2p": 73, "Ru 4d": 23, "Ca 3d": 3, "the rest": 1}, "shares_of_the_lowest_empty_state_percent": {"Ru 4d": 61, "O 2p": 32, "Ca 3d": 3, "Al 3p": 1, "the rest": 4}}, "structure": {"cell": {"a": 5.359, "c": 3.788}, "sites": [["Ca", "2e", 0, 0.5, 0.5], ["Al", "1a", 0, 0, 0], ["Ru", "1c", 0.5, 0.5, 0], ["O", "1b", 0, 0, 0.5], ["O", "1d", 0.5, 0.5, 0.5], ["O", "4j", 0.2479, 0.2479, 0]], "relaxed_in": "r²SCAN", "starting_structure": "a calculated one from the Alexandria database"}, "ground_state": {"method": "r²SCAN", "program": "our DFT code", "energy_above_hull_meV_per_atom": 60, "magnetic_order": "antiferromagnetic"}, "notes_on_the_results": {"notes": ["The remaining notes are on the crystal's structure and ground state.", "Without a U, the gap in r²SCAN of a compound with moments on an open d shell can be several times too narrow.", "The ground state leaves out spin–orbit coupling, which is strong on Ru, and can change or remove the moments, and with them the order and any gap."]}, "run_times": {"this_property": ["Our DFT code, r²SCAN single point with density of states, 2 runs (20 atoms, 5×5×5 k-mesh, 11×11×11 k-mesh for the density of states, spin-polarised): 31 s each on 16 vCPUs (Intel Xeon).", "Of these, the runs added for the analysis of the shells (methods run: r²SCAN) used 8.3 vCPU-minutes.", "Of these, the runs added for the analysis of the band edges (methods run: r²SCAN) used 8.3 vCPU-minutes.", "A calculation may also rest on runs that weren't added for it."]}}